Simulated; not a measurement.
{"formula": "Pb4V2O4(Se2O5)(SeO3)4", "space_group": "Fdd2", "property": "relaxed structure and ground state", "method": {"name": "rev-vdW-DF2", "program": "VASP 6.6.1", "in_general": "The crystal is relaxed with density functional theory in VASP, a plane-wave PAW code, using rev-vdW-DF2, a nonlocal van der Waals functional, with spin. DFT starts from a learned potential's guess (PET-MAD or PET-OMat) where that lies near the starting structure, and from the starting structure too where the guess goes far. A few collinear magnetic orders are tried wherever a moment survives, and the relaxation keeps the starting symmetry unless such an order lowers it. All this is at 0 K, for perfectly ordered crystals, without zero-point energy, spin–orbit coupling or a Hubbard U. VASP gives the energies, forces and stresses, and our own optimiser moves the atoms and the cell, with the stress corrected for the finite cutoff.", "caveats": ["Spin–orbit coupling, which is left out, may narrow this gap. In our tests on 186 insulators with lead, pooled over methods from PBE and r²SCAN to hybrids and G₀W₀, it took 0.3 eV off the gap in the median, and up to 1.4."]}, "structure": {"cell": {"a": 12.323, "b": 24.871, "c": 13.022}, "sites": [["Pb", "16b", 0.1057, 0.2125, 0], ["Pb", "16b", 0.1207, 0.1309, 0.724], ["V", "16b", 0.1086, 0.1324, 0.2572], ["Se", "16b", 0.099, 0.0583, 0.9646], ["Se", "16b", 0.1075, 0.4517, 0.7251], ["Se", "16b", 0.1192, 0.0311, 0.5051], ["O", "8a", 0, 0, 0.4405], ["O", "16b", 0.0172, 0.4275, 0.5382], ["O", "16b", 0.027, 0.4059, 0.7942], ["O", "16b", 0.0449, 0.2119, 0.5643], ["O", "16b", 0.0489, 0.0554, 0.841], ["O", "16b", 0.0575, 0.0578, 0.6112], ["O", "16b", 0.0593, 0.1691, 0.1627], ["O", "16b", 0.0653, 0.2268, 0.8035], ["O", "16b", 0.0697, 0.1558, 0.3979], ["O", "16b", 0.0741, 0.3303, 0.4596], ["O", "16b", 0.0841, 0.3693, 0.2078]], "relaxed_in": "rev-vdW-DF2", "starting_structure": "a measured one from the Crystallography Open Database", "before_relaxation": {"space_group": "Fdd2", "cell": {"a": 12.215, "b": 25.029, "c": 13.015}, "sites": [["Pb", "16b", 0.1076, 0.2117, 0], ["Pb", "16b", 0.1216, 0.1295, 0.722], ["V", "16b", 0.1074, 0.1321, 0.2568], ["Se", "16b", 0.0979, 0.0598, 0.9608], ["Se", "16b", 0.1096, 0.4501, 0.7256], ["Se", "16b", 0.118, 0.0287, 0.5089], ["O", "8a", 0, 0, 0.4459], ["O", "16b", 0.0154, 0.427, 0.5333], ["O", "16b", 0.0303, 0.4059, 0.7921], ["O", "16b", 0.0435, 0.2107, 0.5601], ["O", "16b", 0.0477, 0.0562, 0.8403], ["O", "16b", 0.0582, 0.0557, 0.6135], ["O", "16b", 0.0593, 0.1678, 0.1602], ["O", "16b", 0.0693, 0.2258, 0.8046], ["O", "16b", 0.0697, 0.1571, 0.3961], ["O", "16b", 0.0772, 0.3317, 0.4604], ["O", "16b", 0.0874, 0.3697, 0.2046]]}}, "values": {"volume_Å3_per_atom": 15.12, "density_g_per_cm3": 5.79, "formation_energy_eV_per_atom": -1.349, "band_gap_eV": 2.25, "least_direct_gap_eV": 2.27, "magnetic_order": "none"}, "measured": ["Measured at an unlisted temperature: a = 12.215 Å, b = 25.029 Å and c = 13.015 Å (Yeon et al., Inorganic Chemistry, 2011; COD 4327891). The relaxed volume is 0.3% larger. In the measured cell, the relaxed fractional coordinates put every atom within 0.09 Å of its measured place."], "notes_on_the_results": {"notes": ["Relaxed Pb₄V₂O₄(Se₂O₅)(SeO₃)₄: space group Fdd2, 66 atoms in the primitive cell, 15.12 Å³ per atom, 5.79 g/cm³", "Neighbours: Pb1 has 7 O at 2.45 to 2.85 Å [2 more O at 3.12 to 3.17 Å]. Pb2 has 6 O at 2.46 to 2.80 Å [2 more O at 3.04 to 3.11 Å]. V has 5 O (2 at 1.65 to 1.66 and 3 at 1.94 to 1.98 Å, the nearest two 110° apart). Se1, Se2 and Se3 have 3 O at 1.69 to 1.86 Å [SeO₃ trigonal pyramid]. O1 has 2 Se at 1.86 Å (126° apart). O2 has 1 Se at 1.76 Å and 1 V at 1.94 Å (Se–O–V 130°). O3 and O9 have 1 Se at 1.76 to 1.77 Å, 1 V at 1.98 Å (Se–O–V 126 to 131°) and 1 Pb at 2.73 to 2.80 Å. O4 has 1 Se at 1.69 Å and 1 Pb at 2.77 Å (Se–O–Pb 112°). O5 has 1 Se at 1.72 Å and 3 Pb (1 at 2.57, 1 at 2.70 and 1 at 2.85 Å). O6 has 1 Se at 1.71 Å and 1 Pb at 2.46 Å (Se–O–Pb 129°). O7 and O10 have 1 V at 1.65 to 1.66 Å and 1 Pb at 2.45 to 2.51 Å (V–O–Pb 134 to 144°). O8 and O11 have 1 Se at 1.70 to 1.73 Å and 2 Pb at 2.49 to 2.69 Å. The shortest Pb–V distance is 3.85 Å.", "DFT ends in this structure both from the starting structure and from a learned potential's guess.", "Formation energy: −1.349 eV per atom, from fcc Pb (space group Fm-3m), bcc V (space group Im-3m), trigonal Se (space group P3_121) and O₂ molecules.", "Magnetism: no moments survive from a start with parallel spins.", "Band gap (rev-vdW-DF2): 2.25 eV, indirect, from Γ to a point near k = (0.56, 0, 0). At their nearest, the two edges' k-points lie 0.29 Å⁻¹ apart. The least direct gap is 2.27 eV, at a point near k = (0.27, 0, 0). Spin–orbit coupling, which is left out, may narrow this gap. In our tests on 186 insulators with lead, pooled over methods from PBE and r²SCAN to hybrids and G₀W₀, it took 0.3 eV off the gap in the median, and up to 1.4. Here k is in the reciprocal axes of the conventional cell."]}, "run_times": {"this_calculation": ["The learned potential PET-OMat, first guess at the structure, which DFT may not use (66 atoms): 19 s on 4 vCPUs (Intel Xeon).", "VASP, rev-vdW-DF2 single point, 3 runs (66 atoms): from 15 min to 38 min (both of those: 9 k-points, spin-polarised, light settings) on 32 vCPUs, summing to 75 min.", "The learned potential PET-OMat, finite-difference Hessian to precondition DFT's relaxation, 2 runs (66 atoms): 19 s each on 4 vCPUs (Intel Xeon).", "VASP, rev-vdW-DF2 relaxation, 2 runs (66 atoms, 9 k-points): 51 min (6 steps) and 66 min (9 steps) on 32 vCPUs (Intel Xeon).", "VASP, rev-vdW-DF2 single point with band energies (66 atoms, 9 k-points, bands at 54 k-points): 67 min on 32 vCPUs (Intel Xeon).", "Together these used 138 vCPU-hours."]}}